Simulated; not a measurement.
{"material": "Ba₀.₅Ca₀.₅SnO₃/SrHfO₃ on PrScO₃(001)", "family": "junctions of perovskite oxides", "design": {"substrate": "PrScO3", "face": "001", "first": "Ba0.5Ca0.5SnO3", "second": "SrHfO3"}, "junction": "Ba₀.₅Ca₀.₅SnO₃/SrHfO₃ on PrScO₃(001)", "structure": "perovskite", "substrate": "PrScO₃", "face": "(001)", "method": {"program": "dft", "version": "0.2.0 for most permittivities and relaxations of superlattices", "settings": "PAW at 520 eV. Each layer is relaxed in r²SCAN as a strained bulk crystal. Its band edges are those of a dielectric-dependent hybrid, which is PBE0 with its share of exact exchange set once to the inverse of the layer's electronic permittivity in r²SCAN. r²SCAN adds the shifts from a finer k-mesh and from spin–orbit coupling. The potentials at the atoms of an r²SCAN superlattice line up the two layers, whose middles are held while the interfaces relax, and the barriers are the mean of its two interfaces'."}, "check_against_measurements": {"summary": "The barrier for holes was compared with five measured junctions (Schafranek et al., 2011; Treske et al., 2015; Baniecki et al., 2017; Kim et al., 2019; Hoffmann et al., 2026), which are too few for a verdict. Two of the five are photoemission values that their authors think 0.3 and 0.4 eV too small, and two more junctions were left out since laboratories disagree. Its mean error was 0.58 eV in a value, more than the measured values' mean size of 0.34 eV, and 0.43 eV in a change between two junctions, which beats predicting no change (0.73 eV) only through one of the five. Two barriers calculated as 1.1 eV were measured as 0.16 and 0.30 eV, and one calculated as −0.54 eV as 0.15 eV. HSE06, which hadn't been chosen beforehand, did better on the same five, with 0.37 eV in a value and 0.16 eV in a change. The barrier for electrons did worse than predicting no change, with a mean error of 1.2 eV on six junctions, whose values were derived from valence offsets and gaps, or from tunnelling fits that their authors call underestimates (Kim et al., 2017 and 2019; Cho et al., 2021). Alloys and the gaps are unchecked.", "properties": {"barrier for holes": {"bar": "missed, with too few cases, an error in a change of 0.43 eV, against a bar of 0.35 and 0.73 for predicting no change, and an error in a value of 0.58 eV, against a bar of 0.17", "least_change_taken_as_resolved": "0.75 eV"}}, "failed": {"barrier for electrons": "an error in a change of 0.83 eV, against a bar of 0.13 and 0.27 for predicting no change"}}, "warnings": "An alloy is one small ordered cell, the interfaces are undoped, and the atoms don't vibrate. Whether a layer could be grown, or would relax its strain, separate or take another structure, is untested. Each bulk layer keeps a centre of inversion, so a ferroelectric is calculated unpolarised. The superlattice's free planes can polarise. In five junctions with a titanate, barring their moves in the plane changed the r²SCAN line-up by up to 0.05 eV. Relaxed in the DFT code's r²SCAN, eleven alloys' lattice constants lay from 0.1% below to 0.8% above the interpolated ones, so an alloy's strains can be out by that much. Two B cations in equal amounts are in rock-salt order, whose gap may be far from a random alloy's. The layers share an AO plane at one interface and a BO₂ plane at the other, and the barriers are the mean of the two. Those planes leave no charge even where the cations' valences differ, so any electron gas is left out.", "definitions": "The barrier for electrons is the second layer's conduction edge less the first's, and that for holes is the first's valence edge less the second's. Of the four methods, the last is the result, and the only one that the check against measurements speaks of. The substrate only sets the lattice in the plane. Strain is positive under tension, against a lattice that in an alloy is interpolated linearly between calculated ones.", "barriers_from_the_first_layer_into_the_second_eV": {"r²SCAN": {"electrons": 2.392, "holes": -0.186}, "HSE06": {"electrons": 2.613, "holes": -0.231}, "dielectric-dependent hybrid": {"electrons": 2.659, "holes": -0.22}, "that hybrid with spin–orbit coupling": {"electrons": 2.595, "holes": -0.261}}, "calculated_alignment": "staggered (type II)", "layers": [{"material": "Ba₀.₅Ca₀.₅SnO₃", "is_an_ordered_model_of_an_alloy": true, "strains_along_the_cell_vectors_in_the_plane_percent": [-0.16, -0.16], "principal_strains_in_the_plane_percent": [-0.16, -0.16], "strain_along_the_growth_percent": 0.94, "mean_bonds_A": {"Sn–O": 2.064}, "mean_B_O_B_angles_degrees": {"in the plane": 159.1, "across the plane": 157.6}, "electronic_permittivity_r2scan": 4.14, "share_of_exact_exchange": 0.242, "orbitals_of_the_edges_r2scan": {"valence": {"O 2p": 0.985, "Ba 5p": 0.012}, "conduction": {"O 2s": 0.236, "O 2p": 0.197, "Sn 5s": 0.472, "Ba 5s": 0.005, "Ba 6s": 0.048, "Ca 4s": 0.039}}, "gap_eV": {"r²SCAN": 2.483, "HSE06": 3.391, "dielectric-dependent hybrid": 4.035, "that hybrid with spin–orbit coupling": 4.037}, "structure_before_relaxing_A": {"symbols": ["O", "O", "O", "O", "O", "O", "O", "O", "O", "O", "O", "O", "Sn", "Sn", "Sn", "Sn", "Ba", "Ca", "Ba", "Ca"], "cell": [[5.708, 0.0, 0.0], [0.0, 5.708, 0.0], [0.0, 0.0, 8.093647]], "positions": [[1.2843, 1.5697, -0.202318], [4.1383, 1.2843, 0.202318], [1.5697, 4.4237, -0.202318], [4.4237, 4.1383, 0.202318], [0.285433, 0.0, 2.023412], [2.568567, 2.854, 2.023412], [1.2843, 1.5697, 4.249141], [4.1383, 1.2843, 3.844506], [1.5697, 4.4237, 4.249141], [4.4237, 4.1383, 3.844506], [-0.285433, 0.0, 6.070235], [3.139433, 2.854, 6.070235], [0.0, 0.0, 0.0], [2.854, 2.854, 0.0], [0.0, 0.0, 4.046824], [2.854, 2.854, 4.046824], [2.854, 0.0, 2.023412], [0.0, 2.854, 2.023412], [2.854, 0.0, 6.070235], [0.0, 2.854, 6.070235]]}, "structure_after_relaxing_A": {"symbols": ["O", "O", "O", "O", "O", "O", "O", "O", "O", "O", "O", "O", "Sn", "Sn", "Sn", "Sn", "Ba", "Ca", "Ba", "Ca"], "cell": [[5.708, 0.0, 0.0], [0.0, 5.708, 0.0], [0.0, 0.0, 8.162344]], "positions": [[1.183562, 1.670452, 7.794967], [4.107689, 1.253689, 0.000236], [1.600311, 4.454311, 8.162108], [4.524438, 4.037548, 0.367377], [0.169887, 0.367488, 2.040586], [2.486596, 2.684103, 2.040586], [1.183562, 1.670452, 4.448549], [4.107689, 1.253689, 4.080936], [1.600311, 4.454311, 4.081408], [4.524438, 4.037548, 3.713795], [5.538113, -0.367488, 6.121758], [3.221404, 3.023897, 6.121758], [0.0, -0.0, -0.0], [2.854, 2.854, -0.0], [0.0, -0.0, 4.081172], [2.854, 2.854, 4.081172], [2.912462, -0.058034, 2.040586], [0.083402, 2.771077, 2.040586], [2.795538, 0.058034, 6.121758], [-0.083402, 2.936923, 6.121758]]}}, {"material": "SrHfO₃", "is_an_ordered_model_of_an_alloy": false, "strains_along_the_cell_vectors_in_the_plane_percent": [-1.25, -1.25], "principal_strains_in_the_plane_percent": [-1.25, -1.25], "strain_along_the_growth_percent": 0.79, "mean_bonds_A": {"Hf–O": 2.073}, "mean_B_O_B_angles_degrees": {"in the plane": 156.0, "across the plane": 159.4}, "electronic_permittivity_r2scan": 4.09, "share_of_exact_exchange": 0.245, "orbitals_of_the_edges_r2scan": {"valence": {"O 2p": 0.978, "Hf 5p": 0.009, "Hf 4f": 0.01}, "conduction": {"O 2p": 0.024, "Hf 5d": 0.975}}, "gap_eV": {"r²SCAN": 4.689, "HSE06": 5.773, "dielectric-dependent hybrid": 6.473, "that hybrid with spin–orbit coupling": 6.371}, "structure_before_relaxing_A": {"symbols": ["O", "O", "O", "O", "O", "O", "O", "O", "O", "O", "O", "O", "Hf", "Hf", "Hf", "Hf", "Sr", "Sr", "Sr", "Sr"], "cell": [[5.708, 0.0, 0.0], [0.0, 5.708, 0.0], [0.0, 0.0, 8.235708]], "positions": [[1.2843, 1.5697, -0.205897], [4.1383, 1.2843, 0.205897], [1.5697, 4.4237, -0.205897], [4.4237, 4.1383, 0.205897], [0.285395, 0.0, 2.058927], [2.568605, 2.854, 2.058927], [1.2843, 1.5697, 4.323751], [4.1383, 1.2843, 3.911958], [1.5697, 4.4237, 4.323751], [4.4237, 4.1383, 3.911958], [-0.285395, 0.0, 6.176781], [3.139395, 2.854, 6.176781], [0.0, 0.0, 0.0], [2.854, 2.854, 0.0], [0.0, 0.0, 4.117854], [2.854, 2.854, 4.117854], [2.854, 0.0, 2.058927], [0.0, 2.854, 2.058927], [2.854, 0.0, 6.176781], [0.0, 2.854, 6.176781]]}, "structure_after_relaxing_A": {"symbols": ["O", "O", "O", "O", "O", "O", "O", "O", "O", "O", "O", "O", "Hf", "Hf", "Hf", "Hf", "Sr", "Sr", "Sr", "Sr"], "cell": [[5.708, 0.0, 0.0], [0.0, 5.708, 0.0], [0.0, 0.0, 8.238701]], "positions": [[1.195882, 1.658432, 7.960805], [4.049882, 1.195568, 0.277896], [1.658118, 4.512432, 7.960805], [4.512118, 4.049568, 0.277896], [0.364803, 0.0804, 2.059675], [2.489197, 2.9344, 2.059675], [1.195882, 1.658432, 4.397246], [4.049882, 1.195568, 3.841455], [1.658118, 4.512432, 4.397246], [4.512118, 4.049568, 3.841455], [5.343197, -0.0804, 6.179026], [3.218803, 2.7736, 6.179026], [0.0, 0.0, -0.0], [2.854, 2.854, -0.0], [0.0, 0.0, 4.119351], [2.854, 2.854, 4.119351], [2.878496, -0.150688, 2.059675], [-0.024496, 2.703312, 2.059675], [2.829504, 0.150688, 6.179026], [0.024496, 3.004688, 6.179026]]}}], "superlattice": {"thicknesses_A": {"Ba₀.₅Ca₀.₅SnO₃": 22.4, "SrHfO₃": 26.8}, "atoms_held": [1, 3, 6, 8, 11, 14, 17, 20, 23, 26, 29, 31, 34, 36, 39, 42, 45, 48, 51, 53, 56, 59, 63, 66, 70, 73, 76, 79, 82, 85, 89, 92, 95, 98, 102, 105, 108, 111, 115, 118], "structure_before_relaxing_A": {"symbols": ["O", "O", "O", "O", "O", "O", "O", "O", "O", "O", "O", "O", "O", "O", "O", "O", "O", "O", "O", "O", "O", "O", "O", "O", "O", "O", "O", "O", "O", "O", "O", "O", "O", "Sn", "Sn", "Sn", "Sn", "Sn", "Sn", "Sn", "Sn", "Sn", "Sn", "Sn", "Ba", "Ba", "Ba", "Ca", "Ca", "Ca", "Ba", "Ba", "Ca", "Ca", "Ca", "O", "O", "O", "O", "O", "O", "O", "O", "O", "O", "O", "O", "O", "O", "O", "O", "O", "O", "O", "O", "O", "O", "O", "O", "O", "O", "O", "O", "O", "O", "O", "O", "O", "O", "O", "O", "O", "O", "O", "Hf", "Hf", "Hf", "Hf", "Hf", "Hf", "Hf", "Hf", "Hf", "Hf", "Hf", "Hf", "Hf", "Sr", "Sr", "Sr", "Sr", "Sr", "Sr", "Sr", "Sr", "Sr", "Sr", "Sr", "Sr", "Sr"], "cell": [[5.708, 0.0, 0.0], [0.0, 5.708, 0.0], [0.0, 0.0, 49.222224]], "positions": [[1.183562, 1.670452, 48.854847], [1.183562, 1.670452, 7.794967], [1.183562, 1.670452, 15.957311], [4.107689, 1.253689, 8.16258], [4.107689, 1.253689, 16.324924], [1.600311, 4.454311, 49.221988], [1.600311, 4.454311, 8.162108], [1.600311, 4.454311, 16.324452], [4.524438, 4.037548, 8.529721], [4.524438, 4.037548, 16.692065], [0.169887, 0.367488, 2.040586], [0.169887, 0.367488, 10.20293], [0.169887, 0.367488, 18.365274], [2.486596, 2.684103, 2.040586], [2.486596, 2.684103, 10.20293], [2.486596, 2.684103, 18.365274], [1.183562, 1.670452, 4.448549], [1.183562, 1.670452, 12.610893], [1.183562, 1.670452, 20.773237], [4.107689, 1.253689, 4.080936], [4.107689, 1.253689, 12.24328], [4.107689, 1.253689, 20.405624], [1.600311, 4.454311, 4.081408], [1.600311, 4.454311, 12.243752], [1.600311, 4.454311, 20.406096], [4.524438, 4.037548, 3.713795], [4.524438, 4.037548, 11.876139], [4.524438, 4.037548, 20.038483], [5.538113, 5.340512, 6.121758], [5.538113, 5.340512, 14.284102], [3.221404, 3.023897, 6.121758], [3.221404, 3.023897, 14.284102], [3.221404, 3.023897, 22.446446], [0.0, 0.0, -0.0], [0.0, 0.0, 8.162344], [0.0, 0.0, 16.324688], [2.854, 2.854, 8.162344], [2.854, 2.854, 16.324688], [0.0, 0.0, 4.081172], [0.0, 0.0, 12.243516], [0.0, 0.0, 20.40586], [2.854, 2.854, 4.081172], [2.854, 2.854, 12.243516], [2.854, 2.854, 20.40586], [2.912462, 5.649966, 2.040586], [2.912462, 5.649966, 10.20293], [2.912462, 5.649966, 18.365274], [0.083402, 2.771077, 2.040586], [0.083402, 2.771077, 10.20293], [0.083402, 2.771077, 18.365274], [2.795538, 0.058034, 6.121758], [2.795538, 0.058034, 14.284102], [5.624598, 2.936923, 6.121758], [5.624598, 2.936923, 14.284102], [5.624598, 2.936923, 22.446446], [1.195882, 1.658432, 24.228225], [1.195882, 1.658432, 32.466926], [1.195882, 1.658432, 40.705627], [4.049882, 1.195568, 24.784017], [4.049882, 1.195568, 33.022718], [4.049882, 1.195568, 41.261419], [4.049882, 1.195568, 0.277896], [1.658118, 4.512432, 24.228225], [1.658118, 4.512432, 32.466926], [1.658118, 4.512432, 40.705627], [4.512118, 4.049568, 24.784017], [4.512118, 4.049568, 33.022718], [4.512118, 4.049568, 41.261419], [4.512118, 4.049568, 0.277896], [0.364803, 0.0804, 26.565796], [0.364803, 0.0804, 34.804497], [0.364803, 0.0804, 43.043198], [2.489197, 2.9344, 26.565796], [2.489197, 2.9344, 34.804497], [2.489197, 2.9344, 43.043198], [1.195882, 1.658432, 28.903367], [1.195882, 1.658432, 37.142068], [1.195882, 1.658432, 45.380769], [4.049882, 1.195568, 28.347576], [4.049882, 1.195568, 36.586277], [4.049882, 1.195568, 44.824978], [1.658118, 4.512432, 28.903367], [1.658118, 4.512432, 37.142068], [1.658118, 4.512432, 45.380769], [4.512118, 4.049568, 28.347576], [4.512118, 4.049568, 36.586277], [4.512118, 4.049568, 44.824978], [5.343197, 5.6276, 22.446446], [5.343197, 5.6276, 30.685147], [5.343197, 5.6276, 38.923848], [5.343197, 5.6276, 47.162549], [3.218803, 2.7736, 30.685147], [3.218803, 2.7736, 38.923848], [3.218803, 2.7736, 47.162549], [0.0, 0.0, 24.506121], [0.0, 0.0, 32.744822], [0.0, 0.0, 40.983523], [2.854, 2.854, 24.506121], [2.854, 2.854, 32.744822], [2.854, 2.854, 40.983523], [2.854, 2.854, -0.0], [0.0, 0.0, 28.625472], [0.0, 0.0, 36.864173], [0.0, 0.0, 45.102874], [2.854, 2.854, 28.625472], [2.854, 2.854, 36.864173], [2.854, 2.854, 45.102874], [2.878496, 5.557312, 26.565796], [2.878496, 5.557312, 34.804497], [2.878496, 5.557312, 43.043198], [5.683504, 2.703312, 26.565796], [5.683504, 2.703312, 34.804497], [5.683504, 2.703312, 43.043198], [2.829504, 0.150688, 22.446446], [2.829504, 0.150688, 30.685147], [2.829504, 0.150688, 38.923848], [2.829504, 0.150688, 47.162549], [0.024496, 3.004688, 30.685147], [0.024496, 3.004688, 38.923848], [0.024496, 3.004688, 47.162549]]}, "structure_after_relaxing_A": {"symbols": ["O", "O", "O", "O", "O", "O", "O", "O", "O", "O", "O", "O", "O", "O", "O", "O", "O", "O", "O", "O", "O", "O", "O", "O", "O", "O", "O", "O", "O", "O", "O", "O", "O", "Sn", "Sn", "Sn", "Sn", "Sn", "Sn", "Sn", "Sn", "Sn", "Sn", "Sn", "Ba", "Ba", "Ba", "Ca", "Ca", "Ca", "Ba", "Ba", "Ca", "Ca", "Ca", "O", "O", "O", "O", "O", "O", "O", "O", "O", "O", "O", "O", "O", "O", "O", "O", "O", "O", "O", "O", "O", "O", "O", "O", "O", "O", "O", "O", "O", "O", "O", "O", "O", "O", "O", "O", "O", "O", "O", "Hf", "Hf", "Hf", "Hf", "Hf", "Hf", "Hf", "Hf", "Hf", "Hf", "Hf", "Hf", "Hf", "Sr", "Sr", "Sr", "Sr", "Sr", "Sr", "Sr", "Sr", "Sr", "Sr", "Sr", "Sr", "Sr"], "cell": [[5.708, 0.0, 0.0], [0.0, 5.708, 0.0], [0.0, 0.0, 49.222224]], "positions": [[1.282605, 1.565542, 48.910921], [1.183562, 1.670452, 7.794967], [1.169015, 1.66736, 15.972914], [4.107689, 1.253689, 8.16258], [4.103625, 1.246915, 16.386293], [1.643585, 4.464701, 49.005225], [1.600311, 4.454311, 8.162108], [1.601629, 4.449622, 16.294287], [4.524438, 4.037548, 8.529721], [4.519632, 4.02394, 16.682025], [0.200687, 0.318771, 2.047139], [0.169887, 0.367488, 10.20293], [0.21037, 0.312005, 18.379094], [2.475501, 2.73763, 2.050449], [2.486596, 2.684103, 10.20293], [2.447391, 2.731432, 18.38823], [1.155373, 1.679827, 4.445918], [1.183562, 1.670452, 12.610893], [1.220425, 1.638982, 20.806379], [4.096074, 1.251436, 4.023373], [4.107689, 1.253689, 12.24328], [4.073266, 1.180108, 20.372471], [1.596052, 4.459805, 4.11528], [1.600311, 4.454311, 12.243752], [1.670736, 4.479462, 20.648631], [4.515253, 4.032052, 3.73532], [4.524438, 4.037548, 11.876139], [4.601392, 3.97007, 20.012626], [5.522214, 5.351137, 6.125725], [5.538113, 5.340512, 14.284102], [3.223301, 3.007055, 6.121765], [3.221404, 3.023897, 14.284102], [3.315224, 2.914894, 22.441251], [0.014346, -0.022864, -0.018279], [0.0, 0.0, 8.162344], [-0.00251, -0.019017, 16.333101], [2.854, 2.854, 8.162344], [2.842859, 2.847346, 16.335288], [-0.008648, -0.009614, 4.082475], [0.0, 0.0, 12.243516], [0.013292, -0.014742, 20.434205], [2.837556, 2.854003, 4.082708], [2.854, 2.854, 12.243516], [2.890078, 2.841383, 20.434331], [2.900091, 5.636434, 2.010377], [2.912462, 5.649966, 10.20293], [2.904311, 5.613601, 18.405941], [0.056984, 2.716856, 2.13268], [0.083402, 2.771077, 10.20293], [0.051149, 2.706902, 18.314929], [2.795041, 0.064058, 6.116061], [2.795538, 0.058034, 14.284102], [5.62457, 2.947741, 6.133313], [5.624598, 2.936923, 14.284102], [5.707432, 3.015954, 22.367724], [1.139257, 1.725466, 24.08044], [1.195882, 1.658432, 32.466926], [1.195402, 1.657774, 40.698749], [4.019842, 1.182097, 24.699844], [4.049882, 1.195568, 33.022718], [4.046992, 1.187268, 41.250263], [4.118015, 1.211374, 0.023267], [1.694697, 4.563779, 24.311607], [1.658118, 4.512432, 32.466926], [1.661768, 4.511992, 40.721538], [4.507065, 4.066526, 24.810546], [4.512118, 4.049568, 33.022718], [4.517085, 4.044105, 41.263291], [4.581859, 4.00114, 0.375698], [0.356558, 0.143118, 26.538224], [0.364803, 0.0804, 34.804497], [0.351494, 0.102811, 43.045894], [2.495811, 2.875969, 26.54052], [2.489197, 2.9344, 34.804497], [2.501731, 2.894825, 43.040132], [1.19674, 1.662181, 28.908539], [1.195882, 1.658432, 37.142068], [1.199656, 1.650613, 45.406605], [4.047624, 1.194033, 28.35678], [4.049882, 1.195568, 36.586277], [4.046047, 1.177301, 44.893086], [1.66036, 4.51633, 28.858475], [1.658118, 4.512432, 37.142068], [1.684692, 4.524408, 45.30042], [4.510618, 4.056834, 28.318256], [4.512118, 4.049568, 36.586277], [4.52278, 4.034645, 44.800585], [5.381145, 5.418897, 22.43612], [5.351878, 5.621004, 30.675621], [5.343197, 5.6276, 38.923848], [5.390513, 5.520279, 47.163189], [3.214325, 2.786753, 30.676778], [3.218803, 2.7736, 38.923848], [3.18736, 2.899026, 47.159011], [0.003865, 0.002993, 24.478757], [0.0, 0.0, 32.744822], [0.000212, -0.000119, 40.982778], [2.847749, 2.867894, 24.475747], [2.854, 2.854, 32.744822], [2.858269, 2.849211, 40.981669], [2.885843, 2.836488, -0.018593], [0.00193, 0.009026, 28.609401], [0.0, 0.0, 36.864173], [0.008762, -0.021172, 45.104932], [2.85565, 2.85122, 28.608863], [2.854, 2.854, 36.864173], [2.855087, 2.851137, 45.097101], [2.889634, 5.556289, 26.543699], [2.878496, 5.557312, 34.804497], [2.881499, 5.557118, 43.051153], [5.686275, 2.718217, 26.539047], [5.683504, 2.703312, 34.804497], [5.694865, 2.699524, 43.039621], [2.834201, 0.141951, 22.469071], [2.828275, 0.147382, 30.669806], [2.829504, 0.150688, 38.923848], [2.830495, 0.11668, 47.139994], [0.024111, 3.005799, 30.679027], [0.024496, 3.004688, 38.923848], [0.015318, 2.947939, 47.204862]]}}, "run_times": ["r²SCAN relaxation of a strained layer in the DFT code, 4 runs (20 atoms): 77 to 96 s each on 16 vCPUs (Intel Xeon).", "r²SCAN bands and permittivity of a strained layer in the DFT code, 2 runs (20 atoms): 75 to 184 s each on 16 vCPUs (AMD EPYC, Intel Xeon).", "r²SCAN, HSE06, dielectric-dependent hybrid and spin–orbit levels of a strained layer in the DFT code, 2 runs (20 atoms): 172 to 205 s each on 16 vCPUs (AMD EPYC, Intel Xeon).", "r²SCAN relaxation of the superlattice (120 atoms): 283 s on 16 vCPUs (AMD EPYC)."]}